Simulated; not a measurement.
{"formula": "ZnInVF6", "space_group": "C2", "property": "band gap and magnetic moments under pressure", "method": {"name": "r²SCAN+U (U = 1 eV on V), from cells of slightly less and more volume with the shape and atoms relaxed, at 0 K", "program": "dft", "known_error": "In our tests of r²SCAN on nine mostly stiff crystals without moments, the gap's dE/d ln V was on average 1.0 eV from the measured one and its dE/dP 7 meV per GPa, though a soft crystal's error per GPa can be many times that, and those tests say nothing of a magnet's slopes."}, "notes": ["The remaining notes are on the crystal's structure and ground state.", "In our tests on five chlorides and bromides, the gap in r²SCAN with a U was up to 1.5 eV too narrow. We have tested no fluoride, whose gap may be several eV too narrow.", "r²SCAN+U can choose the wrong magnetic order, or give one to a crystal that really has none.", "With a U, an order of the d orbitals can distort a crystal far more than it really does."], "caution": "Some of these results are doubtful; see the notes after them.", "values": {"gap_slope_with_pressure_meV_per_GPa": null, "gap_slope_with_log_volume_eV": null, "least_direct_gap_slope_with_log_volume_eV": null, "log_moment_slope_with_log_volume": 0.0, "hydrostatic_bulk_modulus_GPa": 33.9}, "structure": {"cell": {"a": 5.393, "b": 9.181, "c": 5.9, "beta": 90.64}, "sites": [["Zn", "2a", 0, 0, 0], ["In", "2b", 0, 0.6768, 0.5], ["V", "2a", 0, 0.3373, 0], ["F", "4c", 0.1194, 0.1741, 0.1834], ["F", "4c", 0.182, 0.4732, 0.1853], ["F", "4c", 0.1958, 0.8531, 0.184]], "relaxed_in": "r²SCAN+U (U = 1 eV on V)", "starting_structure": "a calculated one from the Alexandria database"}, "ground_state": {"method": "r²SCAN+U", "program": "dft", "energy_above_hull_meV_per_atom": 49, "band_gap_eV": 1.66, "magnetic_order": "ferromagnetic", "kind_of_order_is_decided_in_this_method": false}, "notes_on_the_results": {"notes": ["With 2% less and more volume (steps of 0.02 in ln V), and the shape and atoms relaxed, in the same magnetic order, the pressure changes by +0.71 and −0.65 GPa, which is a bulk modulus of 33.9 GPa. Each 1% of volume changes a by 0.12%, b by 0.13% and c by 0.75%, and the angles too.", "The r²SCAN+U gap changes by −57 meV when squeezed and by +45 meV when stretched. Those make no single slope. The squeezed side alone gives a dE/d ln V of 2.87 eV and the stretched side 2.27, and neither counts as a result.", "The least direct gap changes by −57 meV when squeezed and by +45 meV when stretched. Those make no single slope. The squeezed side alone gives a dE/d ln V of 2.87 eV and the stretched side 2.27, and neither counts as a result.", "The integral of the spin density's size, which is 0.23 μB per atom, changes by +0.02% when squeezed and by 0.00% when stretched, so d ln m/d ln V is 0.00. The net moment doesn't change.", "The remaining notes are on the crystal's structure and ground state.", "The crystal's relaxation began in space group P312 with 9 atoms in the primitive cell, and didn't keep that symmetry.", "The magnetic order is undecided, since the lowest states are too close to rank with confidence.", "The gap depends on the order: in r²SCAN+U and on the same k-points, another state, with opposed spins and no net moment, has a gap that is 0.13 eV wider."]}, "run_times": {"this_property": ["r²SCAN+U relaxation in a fixed cell, 7 runs (9 atoms, 256 k-points, spin-polarised): from 18 s (1 step) to 67 s (6 steps) on 16 vCPUs (AMD EPYC), summing to 4.6 min.", "r²SCAN+U single point with band energies, 3 runs (9 atoms, 256 k-points, bands at 45 k-points, spin-polarised): 13 to 26 s each on 16 vCPUs (AMD EPYC), summing to 61 s.", "Together these used 90 vCPU-minutes."]}}